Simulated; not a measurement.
{"formula": "CuMnTe4O10", "space_group": "P4_2/nbc", "property": "orbital make-up of the electronic states", "method": {"name": "r²SCAN+U (U = 1.7 eV on Mn), with Löwdin's projections of the states", "program": "our DFT code", "known_error": "In our tests on eleven compounds of Cr to Ni, VASP's U, which acts on other orbitals than our DFT code's, gave the d states 1 to 9 points more of the valence edge, in one made the lowest empty state another band's, and moved the d states' centre up by up to 0.4 eV and the anion's p down by up to 0.6 in the five where those were compared, while another choice of orbitals often changes a share by 10 to 60% of itself."}, "notes": ["Our DFT code projects the states on free atoms' orbitals, made orthogonal by Löwdin's method, and our own script averages over energy, so counts and shares are approximate.", "A shell's centre is the mean energy of the middle 80% of its filled states, over all its element's atoms, and its marks are the means around their 10% and 90% points. Its count includes its share of the bonds, so a formally empty shell has one too.", "What a shell has below the lowest energy that is counted, as in the 2s bands of N, O and F, is left out, so its count can be short.", "Energies are from the valence-band top, and states are counted down to −12 eV, or −17 for Te 5s. A shell may have gaps between its marks, so its centre is a mean and needn't be a level. Weight in a distant band can pull a mark far out, and the centre too.", "The U lowers the filled states of the shell that it acts on and raises the empty ones, so these figures depend on its size.", "The shares of the highest filled and the lowest empty state are means over any states that are degenerate with them. Those within 0.3 eV can differ, since a flatter band nearby can outweigh that state.", "The rest of the states lies in shells that aren't named, such as most elements' outer s, or in no orbital, as between the atoms. Most metals' empty p shells aren't projected on, so their neighbours' counts and shares take in part of that weight.", "These states are calculated without spin–orbit coupling, which would split Te 5p.", "The remaining notes are on the crystal's structure and ground state.", "r²SCAN+U can choose the wrong magnetic order, or give one to a crystal that really has none."], "caution": "The crystal's structure or ground state is in some doubt; see the notes after the results.", "values": {"filled_shells": {"Cu 3d": {"electrons_per_atom": 9.2, "centre_eV": -1.94, "lower_mark_eV": -4.5, "upper_mark_eV": -0.6}, "Mn 3d": {"electrons_per_atom": 5.2, "centre_eV": -1.84, "lower_mark_eV": -4.2, "upper_mark_eV": -0.4}, "Te 5s": {"electrons_per_atom": 1.4, "centre_eV": -8.8, "lower_mark_eV": -11.5, "upper_mark_eV": -1.7}, "Te 5p": {"electrons_per_atom": 1.9, "centre_eV": -4.72, "lower_mark_eV": -6.9, "upper_mark_eV": -1.5}, "O 2p": {"electrons_per_atom": 5.0, "centre_eV": -3.39, "lower_mark_eV": -6.8, "upper_mark_eV": -1.0}}, "shares_within_0.3_eV_of_the_valence_band_top_percent": {"O 2p": 42, "Cu 3d": 30, "Mn 3d": 24, "Te 5p": 1, "the rest": 2}, "shares_within_0.3_eV_of_the_conduction_band_bottom_percent": {"Cu 3d": 64, "O 2p": 28, "Te 5p": 2, "the rest": 5}, "shares_of_the_highest_filled_state_percent": {"O 2p": 48, "Mn 3d": 34, "Cu 3d": 15, "Te 5p": 1, "the rest": 2}, "shares_of_the_lowest_empty_state_percent": {"Cu 3d": 65, "O 2p": 27, "Te 5p": 3, "the rest": 5}}, "structure": {"origin_choice": 2, "cell": {"a": 8.799, "c": 12.725}, "sites": [["Cu", "4c", 0.25, 0.25, 0.25], ["Mn", "4a", 0.25, 0.25, 0], ["Te", "16k", 0.0378, 0.5703, 0.1174], ["O", "8j", 0.5477, 0.5477, 0.25], ["O", "16k", 0.0215, 0.1214, 0.9515], ["O", "16k", 0.1152, 0.1705, 0.3619]], "relaxed_in": "r²SCAN+U (U = 1.7 eV on Mn)", "starting_structure": "a calculated one from the Materials Project"}, "ground_state": {"method": "r²SCAN+U", "program": "our DFT code", "energy_above_hull_meV_per_atom": 0, "magnetic_order": "antiferromagnetic", "kind_of_order_is_decided_in_this_method": false}, "notes_on_the_results": {"notes": ["The remaining notes are on the crystal's structure and ground state.", "The magnetic order is undecided, since the lowest states are too close to rank with confidence.", "The crystal has moments on Cu, which has no U, and in our tests on such compounds the gap in r²SCAN+U was typically a third of HSE06's."]}, "run_times": {"this_property": ["Our DFT code, r²SCAN+U single point with density of states (64 atoms, 3×3×3 k-mesh, 245-point k-mesh for the density of states, spin-polarised): 16 min on 16 vCPUs (AMD EPYC)."]}}